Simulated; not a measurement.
{"series": "In on Zn in ZnTe", "what_changes": "the dopant's concentration, and with it the shape of its ordered array", "about": "These values are gathered from the members' own records, and the series may have further members that aren't given here. A pair of members is compared in the methods that have both. The methods disagree on it if two put it in opposite orders, each by more than any stated margin, and it's otherwise too close to tell if one is within that margin. Signs are counted likewise. A percentage is null where the mean size is within the margin. Agreement between methods doesn't show that they're right.", "quantities": [{"quantity": "free electrons for each dopant, with holes negative", "methods_and_checks": ["Plane-wave PAW calculations in VASP 6.6.1 (our patched build) of ordered supercells with the undoped lattice, on r²SCAN's structures (with rVV10 in a layered host), with no spin–orbit coupling. Our own script unfolds their bands onto the host's."], "members": [{"member": "1.56% of the Zn sites (2.8×10²⁰ cm⁻³)", "note": "In r²SCAN, TASK and LAK it has a moment. In r²SCAN its carriers are neither clearly free nor clearly bound. In r²SCAN and TASK a band edge isn't well defined. In LAK other states lie between the host's edges, so the cell's own gap is narrower.", "TASK": 0.0, "LAK": 0.0}, {"member": "3.12% of the Zn sites (5.6×10²⁰ cm⁻³)", "note": "In r²SCAN, TASK and LAK it has a moment. In r²SCAN its carriers are neither clearly free nor clearly bound. In r²SCAN, TASK and LAK a band edge isn't well defined.", "TASK": 0.0, "LAK": 0.0}, {"member": "6.25% of the Zn sites (1.1×10²¹ cm⁻³)", "note": "In HSE06, r²SCAN, TASK and LAK it has a moment. In HSE06, r²SCAN and LAK its carriers are neither clearly free nor clearly bound. In HSE06, r²SCAN, TASK and LAK a band edge isn't well defined.", "TASK": 0.0}], "agreement": {"margin": 0.15, "LAK against TASK": {"on_each_member's_sign": {"agree": 0, "disagree": 0, "too_close_to_tell": 2}, "on_each_pair's_order": {"agree": 0, "disagree": 0, "too_close_to_tell": 1}, "mean_difference": 0.0, "mean_absolute_difference_as_percent_of_the_mean_size": null, "mean_absolute_difference_in_changes_between_members_as_percent_of_their_mean_size": null}}}, {"quantity": "the gap between the cell's own filled and empty bands, at the undoped lattice, in eV", "methods_and_checks": ["Plane-wave PAW calculations in VASP 6.6.1 (our patched build) of ordered supercells with the undoped lattice, on r²SCAN's structures (with rVV10 in a layered host), with no spin–orbit coupling. Our own script unfolds their bands onto the host's. It's over the k-points that were run, and counts the dopant's own bands. It's negative where they overlap, and isn't given where the carriers are clearly free or a band is partly filled."], "members": [{"member": "1.56% of the Zn sites (2.8×10²⁰ cm⁻³)", "note": "In r²SCAN, TASK and LAK it has a moment. In r²SCAN its carriers are neither clearly free nor clearly bound. In r²SCAN and TASK a band edge isn't well defined. In LAK other states lie between the host's edges, so the cell's own gap is narrower.", "r²SCAN": -0.048, "TASK": 0.368, "LAK": 0.227}, {"member": "3.12% of the Zn sites (5.6×10²⁰ cm⁻³)", "note": "In r²SCAN, TASK and LAK it has a moment. In r²SCAN its carriers are neither clearly free nor clearly bound. In r²SCAN, TASK and LAK a band edge isn't well defined.", "r²SCAN": -0.144, "TASK": 0.275, "LAK": 0.147}, {"member": "6.25% of the Zn sites (1.1×10²¹ cm⁻³)", "note": "In HSE06, r²SCAN, TASK and LAK it has a moment. In HSE06, r²SCAN and LAK its carriers are neither clearly free nor clearly bound. In HSE06, r²SCAN, TASK and LAK a band edge isn't well defined.", "HSE06": 0.156, "r²SCAN": -0.159, "TASK": 0.238, "LAK": 0.149}], "agreement": {"margin": 0.01, "all methods": {"on_each_member's_sign": {"agree": 0, "disagree": 3}, "on_each_pair's_order": {"agree": 2, "disagree": 0, "too_close_to_tell": 1}}, "TASK against r²SCAN": {"on_each_member's_sign": {"agree": 0, "disagree": 3}, "on_each_pair's_order": {"agree": 3, "disagree": 0}, "mean_difference": 0.411, "mean_absolute_difference_as_percent_of_the_mean_size": 351.0, "mean_absolute_difference_in_changes_between_members_as_percent_of_their_mean_size": 19.8}, "LAK against r²SCAN": {"on_each_member's_sign": {"agree": 0, "disagree": 3}, "on_each_pair's_order": {"agree": 2, "disagree": 0, "too_close_to_tell": 1}, "mean_difference": 0.291, "mean_absolute_difference_as_percent_of_the_mean_size": 249.0, "mean_absolute_difference_in_changes_between_members_as_percent_of_their_mean_size": 29.7}}}, {"quantity": "the lattice's mean linear strain over the dopants' density, in Å³", "methods_and_checks": ["r²SCAN in VASP 6.6.1 (our patched build): the stress of an ordered supercell, relaxed at the undoped lattice, over the host's stiffness. Against measured lattices, for 17 dopants in Si, Ge, diamond, GaAs, GaSb and two oxides, the median error in the strain over the dopants' density was 0.25 Å³, or 9%, with every sign right, which passed our check. In those oxides, Nb's in SrTiO₃ was 1% too large, and Sn's in In₂O₃ 37% too small. It has no layered host."], "members": [{"member": "1.56% of the Zn sites (2.8×10²⁰ cm⁻³)", "note": "In r²SCAN, TASK and LAK it has a moment. In r²SCAN its carriers are neither clearly free nor clearly bound. In r²SCAN and TASK a band edge isn't well defined. In LAK other states lie between the host's edges, so the cell's own gap is narrower.", "r²SCAN": 7.61}, {"member": "3.12% of the Zn sites (5.6×10²⁰ cm⁻³)", "note": "In r²SCAN, TASK and LAK it has a moment. In r²SCAN its carriers are neither clearly free nor clearly bound. In r²SCAN, TASK and LAK a band edge isn't well defined.", "r²SCAN": 7.48}, {"member": "6.25% of the Zn sites (1.1×10²¹ cm⁻³)", "note": "In HSE06, r²SCAN, TASK and LAK it has a moment. In HSE06, r²SCAN and LAK its carriers are neither clearly free nor clearly bound. In HSE06, r²SCAN, TASK and LAK a band edge isn't well defined.", "r²SCAN": 7.4}]}]}